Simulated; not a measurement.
{"material": "amorphous Nd₂O₃ on Si", "family": "amorphous insulators on silicon, germanium and other cubic channels", "design": {"channel": "Si", "host": "Nd", "guest": null, "share": 0.5, "nitrogen": 0}, "what": "one periodic stack of amorphous Nd₂O₃ and Si(001), with two interfaces", "formula": "Nd42O79Si88", "method": "A stack is periodic, with two abrupt interfaces on Si(001), and has no native oxide, interlayer, hydrogen or fixed charge. The insulator has just enough extra anions to take the electrons of the faces' cut bonds. The insulator was melted and quenched between the faces by the learned potential PET-MAD, with every mass set to 25 u, under restraints that keep the channel whole, its back bonds free of anions, the anions apart and the film unpolarised. Then r²SCAN relaxed it for up to about eight steps at one k-point, with the channel's inner planes held, and lined up the two sides by the potentials at their atoms. The insulator's edges are medians over 6 cells of the glass alone, which PET-MAD quenched and r²SCAN relaxed. They are from PBE0 with 1/ε∞ of exact exchange, in one snapshot of PET-MAD's zero-point and 300 K vibrations. The channel's edges are HSE06's at r²SCAN's lattice, with the valence edge raised as spin–orbit coupling raises r²SCAN's. The code is our DFT code, but for the channel's lattice and spin–orbit shift and the glass's ε∞, which are VASP's.", "check_against_measurements": {"summary": "This method failed its check, against internal photoemission from one group on 12 channels and photoemission from seven groups on silicon. Between channels, a change in the insulator's conduction edge over the channel's valence edge was 0.68 eV off (root mean square), where 0.5 was allowed and predicting no change gives 0.70. A change of insulator was 0.69 eV off for electrons, against 0.64, and 0.87 for holes, against 0.92. Without silica, both were about twice as far off as predicting no change. Against internal photoemission, the conduction edges of insulators other than silica lay 0.5 eV too low on silicon, on average, and 0.5 eV too high on germanium. Barriers for holes were 0.7 eV too high on average, and Al₂O₃'s and HfO₂'s on silicon 0.9 to 2.3 eV too high. Nine of the alloy channels weren't compared, SiGe among them. The channel's gap, which the barrier for electrons subtracts, is unchecked, as are the density, the permittivity and the bonds.", "properties": {}}, "known_limit": "Where our DFT code holds a lanthanide's 4f shell in the core, it uses pslibrary's PAW files with an added f projector. That projector was set by agreement with VASP, so a repeat in VASP isn't wholly independent.", "caveats": ["The potential feels no long-range field, and it sets where the ions near the interface end up, and so the interface's dipole. Melting eight pairs again in r²SCAN moved their mean barriers by up to 0.7 eV, and the standard errors leave that out.", "A stack has a gap if r²SCAN gives it over 0.3 eV at its one k-point. The others are averaged in, and the mean is unsound if they are the majority.", "The learned potential treated Nd as La. DFT has Nd with its 4f shell in the core, so the edges leave out any 4f levels.", "By our own rule, a cell is partly crystallised if its cations' strongest Bragg peak is over half a perfect crystal's. Glassy ones have 0.15 to 0.4 of it, and some lie between.", "The hybrid's gaps of these glasses can miss those of real films by about 2 eV either way. Silica's is 9.9 eV against a measured 8.9 (Afanas'ev and Stesmans, 2000)."], "this_stack": {"electron_barrier_ev": 1.495, "hole_barrier_ev": 2.34, "r2scan_gap_at_one_k_point_ev": 1.234}, "mean_of_all_stacks": {"electron_barrier_ev": 1.434, "hole_barrier_ev": 2.401, "percent_with_a_gap": 100.0}, "partly_crystallised": false, "strongest_bragg_peak_of_the_cations": 0.422, "mean_atom_of_the_channel_faces": {"bonds_to_insulator_anions": 2.0, "bonds_to_insulator_cations": 0.0, "bonds_along_the_face": 0.0, "share_with_under_four_bonds": 0.0}, "largest_force_left_ev_angstrom": 0.157, "quench_ps": 13.8, "structure_from_learned_potential": {"lattice_angstrom": [[10.88, 0.0, 0.0], [0.0, 10.88, 0.0], [0.0, 0.0, 32.465]], "sites_fractional": [["Si", 0.0181, 0.0139, 0.4196], ["Si", 0.2259, 0.2226, 0.4232], ["Si", 0.9749, 0.4807, 0.4188], ["Si", 0.2635, 0.7741, 0.4114], ["Si", 0.4775, 0.987, 0.4175], ["Si", 0.7817, 0.26, 0.419], ["Si", 0.5234, 0.5119, 0.4179], ["Si", 0.7279, 0.7216, 0.4215], ["Si", 0.1244, 0.3716, 0.3799], ["Si", 0.3704, 0.129, 0.3776], ["Si", 0.1214, 0.8813, 0.3736], ["Si", 0.3772, 0.6207, 0.3767], ["Si", 0.6324, 0.369, 0.3783], ["Si", 0.8838, 0.1236, 0.3761], ["Si", 0.6281, 0.8749, 0.38], ["Si", 0.8703, 0.623, 0.3775], ["Si", 0.0027, 0.2518, 0.3347], ["Si", 0.251, 0.0035, 0.3337], ["Si", 0.997, 0.7484, 0.3354], ["Si", 0.2482, 0.497, 0.3362], ["Si", 0.5003, 0.2509, 0.3362], ["Si", 0.7509, 0.9997, 0.3364], ["Si", 0.5026, 0.7512, 0.3358], ["Si", 0.749, 0.4981, 0.3348], ["Si", 0.125, 0.125, 0.2932], ["Si", 0.375, 0.375, 0.2932], ["Si", 0.125, 0.625, 0.2932], ["Si", 0.375, 0.875, 0.2932], ["Si", 0.625, 0.125, 0.2932], ["Si", 0.875, 0.375, 0.2932], ["Si", 0.625, 0.625, 0.2932], ["Si", 0.875, 0.875, 0.2932], ["Si", 0.0, 0.0, 0.2513], ["Si", 0.25, 0.25, 0.2513], ["Si", 0.0, 0.5, 0.2513], ["Si", 0.25, 0.75, 0.2513], ["Si", 0.5, 0.0, 0.2513], ["Si", 0.75, 0.25, 0.2513], ["Si", 0.5, 0.5, 0.2513], ["Si", 0.75, 0.75, 0.2513], ["Si", 0.125, 0.375, 0.2094], ["Si", 0.375, 0.125, 0.2094], ["Si", 0.125, 0.875, 0.2094], ["Si", 0.375, 0.625, 0.2094], ["Si", 0.625, 0.375, 0.2094], ["Si", 0.875, 0.125, 0.2094], ["Si", 0.625, 0.875, 0.2094], ["Si", 0.875, 0.625, 0.2094], ["Si", 0.0, 0.25, 0.1676], ["Si", 0.25, 0.0, 0.1676], ["Si", 0.0, 0.75, 0.1676], ["Si", 0.25, 0.5, 0.1676], ["Si", 0.5, 0.25, 0.1676], ["Si", 0.75, 0.0, 0.1676], ["Si", 0.5, 0.75, 0.1676], ["Si", 0.75, 0.5, 0.1676], ["Si", 0.125, 0.125, 0.1257], ["Si", 0.375, 0.375, 0.1257], ["Si", 0.125, 0.625, 0.1257], ["Si", 0.375, 0.875, 0.1257], ["Si", 0.625, 0.125, 0.1257], ["Si", 0.875, 0.375, 0.1257], ["Si", 0.625, 0.625, 0.1257], ["Si", 0.875, 0.875, 0.1257], ["Si", 0.0054, 0.9973, 0.082], ["Si", 0.2524, 0.2486, 0.0818], ["Si", 0.0034, 0.4978, 0.0835], ["Si", 0.2518, 0.7483, 0.0838], ["Si", 0.5034, 0.9986, 0.084], ["Si", 0.754, 0.2498, 0.0834], ["Si", 0.5039, 0.4978, 0.082], ["Si", 0.7558, 0.7447, 0.0823], ["Si", 0.1295, 0.3784, 0.04], ["Si", 0.3848, 0.1253, 0.0405], ["Si", 0.1345, 0.8723, 0.039], ["Si", 0.3765, 0.6247, 0.0413], ["Si", 0.6349, 0.3756, 0.0392], ["Si", 0.8889, 0.1336, 0.0412], ["Si", 0.6311, 0.8736, 0.042], ["Si", 0.8858, 0.6211, 0.0388], ["Si", 0.9933, 0.2764, 0.995], ["Si", 0.2807, 0.9834, 0.9987], ["Si", 0.0368, 0.7212, 0.9969], ["Si", 0.245, 0.5109, 0.9973], ["Si", 0.5327, 0.2275, 0.9982], ["Si", 0.7476, 0.0185, 0.0045], ["Si", 0.4842, 0.7682, 0.0012], ["Si", 0.7803, 0.4785, 0.996], ["O", 0.1737, 0.4651, 0.7768], ["Nd", 0.0247, 0.005, 0.9237], ["O", 0.6622, 0.1105, 0.5448], ["O", 0.3648, 0.6262, 0.707], ["O", 0.4736, 0.4545, 0.461], ["O", 0.4048, 0.0942, 0.8746], ["Nd", 0.6724, 0.1144, 0.9114], ["O", 0.807, 0.974, 0.961], ["O", 0.192, 0.8635, 0.8944], ["O", 0.4099, 0.3629, 0.8698], ["O", 0.2745, 0.2798, 0.4663], ["O", 0.3832, 0.8748, 0.9837], ["Nd", 0.719, 0.5243, 0.8279], ["Nd", 0.5205, 0.485, 0.9218], ["Nd", 0.9482, 0.3558, 0.8898], ["O", 0.5833, 0.1634, 0.6315], ["O", 0.0539, 0.2359, 0.9514], ["O", 0.6176, 0.9088, 0.9054], ["Nd", 0.5424, 0.6886, 0.6487], ["Nd", 0.1456, 0.2594, 0.8047], ["O", 0.9352, 0.5589, 0.8602], ["Nd", 0.7997, 0.6963, 0.7194], ["O", 0.3094, 0.0275, 0.5514], ["Nd", 0.2533, 0.9665, 0.8313], ["O", 0.8574, 0.8789, 0.5409], ["O", 0.38, 0.311, 0.6957], ["Nd", 0.7285, 0.9663, 0.4944], ["Nd", 0.5499, 0.4199, 0.7303], ["Nd", 0.2366, 0.2429, 0.5459], ["O", 0.3401, 0.8037, 0.6225], ["Nd", 0.9021, 0.4294, 0.521], ["O", 0.6164, 0.6231, 0.4329], ["Nd", 0.6954, 0.0424, 0.701], ["O", 0.7646, 0.4848, 0.7504], ["O", 0.9283, 0.3465, 0.5877], ["O", 0.3016, 0.8922, 0.7374], ["O", 0.986, 0.7711, 0.9524], ["O", 0.9702, 0.0628, 0.6019], ["O", 0.1249, 0.1191, 0.8688], ["Nd", 0.8475, 0.8477, 0.6142], ["O", 0.6044, 0.7938, 0.7172], ["O", 0.1315, 0.2195, 0.7252], ["O", 0.648, 0.6663, 0.8759], ["O", 0.3789, 0.6491, 0.512], ["Nd", 0.4447, 0.7498, 0.7606], ["O", 0.2397, 0.2546, 0.6154], ["O", 0.6902, 0.4252, 0.5207], ["O", 0.3721, 0.8756, 0.4262], ["O", 0.3098, 0.4422, 0.9592], ["O", 0.8719, 0.8915, 0.8747], ["Nd", 0.4592, 0.3422, 0.6262], ["Nd", 0.2679, 0.6251, 0.5794], ["O", 0.6758, 0.0728, 0.8378], ["Nd", 0.9892, 0.7607, 0.5026], ["O", 0.0531, 0.7684, 0.6244], ["O", 0.4342, 0.2844, 0.5533], ["Nd", 0.8605, 0.2967, 0.7372], ["Nd", 0.4205, 0.8304, 0.9043], ["Nd", 0.56, 0.2671, 0.4974], ["O", 0.9338, 0.2888, 0.8112], ["O", 0.0275, 0.7309, 0.7294], ["Nd", 0.6787, 0.8526, 0.8354], ["Nd", 0.5137, 0.2123, 0.8288], ["O", 0.0218, 0.5376, 0.4626], ["Nd", 0.5116, 0.0025, 0.5867], ["O", 0.6444, 0.2323, 0.7394], ["Nd", 0.3472, 0.8668, 0.5032], ["O", 0.1729, 0.797, 0.5414], ["Nd", 0.2078, 0.4408, 0.7057], ["Nd", 0.5804, 0.6212, 0.5261], ["O", 0.9976, 0.4062, 0.6828], ["Nd", 0.3107, 0.1062, 0.7184], ["Nd", 0.0566, 0.2088, 0.6511], ["O", 0.6355, 0.8836, 0.6254], ["O", 0.1512, 0.3859, 0.8683], ["Nd", 0.016, 0.6221, 0.7944], ["O", 0.4811, 0.5753, 0.5883], ["O", 0.5351, 0.71, 0.9583], ["O", 0.8703, 0.1576, 0.895], ["O", 0.8491, 0.0691, 0.7537], ["O", 0.6388, 0.1181, 0.9892], ["O", 0.1594, 0.008, 0.6709], ["O", 0.9531, 0.9491, 0.4582], ["Nd", 0.2092, 0.7602, 0.6815], ["O", 0.1752, 0.6937, 0.828], ["O", 0.8761, 0.3725, 0.4349], ["Nd", 0.7574, 0.7616, 0.9319], ["O", 0.726, 0.5373, 0.9541], ["O", 0.7909, 0.6581, 0.6459], ["O", 0.5031, 0.2671, 0.9509], ["O", 0.738, 0.1902, 0.4604], ["O", 0.0863, 0.0223, 0.7913], ["O", 0.5504, 0.8481, 0.5293], ["Nd", 0.8973, 0.0729, 0.8275], ["Nd", 0.2771, 0.2393, 0.9142], ["O", 0.7765, 0.7552, 0.467], ["O", 0.1252, 0.1139, 0.4351], ["O", 0.1851, 0.556, 0.6432], ["O", 0.8385, 0.1775, 0.671], ["O", 0.1862, 0.4561, 0.5345], ["O", 0.9233, 0.6058, 0.5514], ["O", 0.8002, 0.7198, 0.7925], ["O", 0.4522, 0.8421, 0.8281], ["O", 0.8829, 0.3745, 0.9793], ["O", 0.6685, 0.3617, 0.8701], ["Nd", 0.1231, 0.6693, 0.8987], ["O", 0.846, 0.8988, 0.6878], ["Nd", 0.1573, 0.9395, 0.5976], ["Nd", 0.966, 0.5432, 0.6262], ["Nd", 0.3235, 0.5235, 0.8327], ["O", 0.3386, 0.1552, 0.7877], ["O", 0.2022, 0.7336, 0.4549], ["O", 0.2287, 0.0475, 0.9577], ["Nd", 0.2561, 0.5157, 0.4727], ["Nd", 0.7873, 0.1897, 0.5999], ["O", 0.5772, 0.4796, 0.6651], ["Nd", 0.016, 0.9596, 0.7279], ["O", 0.5114, 0.0368, 0.463], ["O", 0.1416, 0.6171, 0.9796], ["O", 0.3501, 0.6283, 0.8943], ["O", 0.5061, 0.5389, 0.792]]}, "structure_after_r2scan": {"lattice_angstrom": [[10.88, 0.0, 0.0], [0.0, 10.88, 0.0], [0.0, 0.0, 32.465]], "sites_fractional": [["Si", 0.0128, 0.0149, 0.4221], ["Si", 0.2196, 0.2248, 0.4253], ["Si", 0.9715, 0.4795, 0.4217], ["Si", 0.2579, 0.7748, 0.4149], ["Si", 0.4728, 0.9861, 0.4209], ["Si", 0.7772, 0.2602, 0.421], ["Si", 0.5179, 0.5125, 0.4205], ["Si", 0.7231, 0.7223, 0.4235], ["Si", 0.1206, 0.3723, 0.3811], ["Si", 0.367, 0.1286, 0.38], ["Si", 0.1183, 0.8816, 0.3756], ["Si", 0.373, 0.6225, 0.3788], ["Si", 0.6283, 0.3706, 0.38], ["Si", 0.8796, 0.1242, 0.3776], ["Si", 0.6229, 0.8752, 0.3816], ["Si", 0.8677, 0.6228, 0.3796], ["Si", 0.0007, 0.2504, 0.3353], ["Si", 0.2494, 0.0027, 0.3349], ["Si", 0.9959, 0.7475, 0.3363], ["Si", 0.2471, 0.4969, 0.3369], ["Si", 0.4983, 0.2494, 0.3372], ["Si", 0.7488, 0.9985, 0.3371], ["Si", 0.5004, 0.7501, 0.3366], ["Si", 0.7481, 0.4975, 0.3357], ["Si", 0.125, 0.125, 0.2932], ["Si", 0.375, 0.375, 0.2932], ["Si", 0.125, 0.625, 0.2932], ["Si", 0.375, 0.875, 0.2932], ["Si", 0.625, 0.125, 0.2932], ["Si", 0.875, 0.375, 0.2932], ["Si", 0.625, 0.625, 0.2932], ["Si", 0.875, 0.875, 0.2932], ["Si", 0.0, 0.0, 0.2513], ["Si", 0.25, 0.25, 0.2513], ["Si", 0.0, 0.5, 0.2513], ["Si", 0.25, 0.75, 0.2513], ["Si", 0.5, 0.0, 0.2513], ["Si", 0.75, 0.25, 0.2513], ["Si", 0.5, 0.5, 0.2513], ["Si", 0.75, 0.75, 0.2513], ["Si", 0.125, 0.375, 0.2094], ["Si", 0.375, 0.125, 0.2094], ["Si", 0.125, 0.875, 0.2094], ["Si", 0.375, 0.625, 0.2094], ["Si", 0.625, 0.375, 0.2094], ["Si", 0.875, 0.125, 0.2094], ["Si", 0.625, 0.875, 0.2094], ["Si", 0.875, 0.625, 0.2094], ["Si", 0.0, 0.25, 0.1676], ["Si", 0.25, 0.0, 0.1676], ["Si", 0.0, 0.75, 0.1676], ["Si", 0.25, 0.5, 0.1676], ["Si", 0.5, 0.25, 0.1676], ["Si", 0.75, 0.0, 0.1676], ["Si", 0.5, 0.75, 0.1676], ["Si", 0.75, 0.5, 0.1676], ["Si", 0.125, 0.125, 0.1257], ["Si", 0.375, 0.375, 0.1257], ["Si", 0.125, 0.625, 0.1257], ["Si", 0.375, 0.875, 0.1257], ["Si", 0.625, 0.125, 0.1257], ["Si", 0.875, 0.375, 0.1257], ["Si", 0.625, 0.625, 0.1257], ["Si", 0.875, 0.875, 0.1257], ["Si", 0.0037, 0.9981, 0.0817], ["Si", 0.2509, 0.2493, 0.0815], ["Si", 0.0017, 0.4986, 0.0835], ["Si", 0.2494, 0.7491, 0.0833], ["Si", 0.5005, 0.0006, 0.0834], ["Si", 0.7523, 0.2511, 0.0833], ["Si", 0.5009, 0.5, 0.0819], ["Si", 0.7529, 0.7471, 0.0821], ["Si", 0.1244, 0.3769, 0.0396], ["Si", 0.3806, 0.1262, 0.0389], ["Si", 0.1299, 0.8717, 0.0381], ["Si", 0.3712, 0.6243, 0.0403], ["Si", 0.6311, 0.3776, 0.0395], ["Si", 0.8849, 0.1332, 0.0407], ["Si", 0.6246, 0.8727, 0.0412], ["Si", 0.8825, 0.6228, 0.0393], ["Si", 0.9841, 0.2782, 0.9941], ["Si", 0.2719, 0.9853, 0.9972], ["Si", 0.0302, 0.7206, 0.9955], ["Si", 0.2379, 0.5093, 0.9962], ["Si", 0.5312, 0.2308, 0.9973], ["Si", 0.7423, 0.0177, 0.0043], ["Si", 0.4751, 0.7699, 0.9994], ["Si", 0.7744, 0.4839, 0.9965], ["O", 0.1397, 0.4573, 0.7784], ["Nd", 0.0081, 0.0118, 0.9216], ["O", 0.6645, 0.1156, 0.5453], ["O", 0.2938, 0.6205, 0.7235], ["O", 0.4677, 0.4545, 0.4638], ["O", 0.3795, 0.0933, 0.8748], ["Nd", 0.6598, 0.1096, 0.9117], ["O", 0.7993, 0.9714, 0.9607], ["O", 0.1838, 0.8653, 0.8948], ["O", 0.4017, 0.3595, 0.8694], ["O", 0.2626, 0.2847, 0.469], ["O", 0.3749, 0.8773, 0.9814], ["Nd", 0.7051, 0.5414, 0.826], ["Nd", 0.5215, 0.4829, 0.9175], ["Nd", 0.9176, 0.3576, 0.8842], ["O", 0.5789, 0.1726, 0.6339], ["O", 0.0388, 0.2348, 0.95], ["O", 0.6, 0.9108, 0.9068], ["Nd", 0.5437, 0.6983, 0.6447], ["Nd", 0.1189, 0.2535, 0.8046], ["O", 0.915, 0.5626, 0.8552], ["Nd", 0.7797, 0.7055, 0.7209], ["O", 0.3017, 0.026, 0.5548], ["Nd", 0.2339, 0.9702, 0.8324], ["O", 0.8498, 0.8807, 0.5441], ["O", 0.362, 0.312, 0.6996], ["Nd", 0.7253, 0.9677, 0.496], ["Nd", 0.5382, 0.434, 0.7308], ["Nd", 0.2441, 0.244, 0.5479], ["O", 0.3173, 0.8028, 0.6264], ["Nd", 0.8975, 0.4358, 0.524], ["O", 0.6124, 0.6229, 0.436], ["Nd", 0.6781, 0.0707, 0.6966], ["O", 0.7523, 0.4939, 0.7519], ["O", 0.9186, 0.352, 0.5896], ["O", 0.2993, 0.8983, 0.735], ["O", 0.9745, 0.7675, 0.9512], ["O", 0.9574, 0.0664, 0.6052], ["O", 0.1085, 0.1193, 0.8685], ["Nd", 0.8344, 0.8572, 0.6175], ["O", 0.5696, 0.7356, 0.7154], ["O", 0.1002, 0.2177, 0.7265], ["O", 0.6256, 0.6732, 0.8757], ["O", 0.3677, 0.654, 0.5128], ["Nd", 0.417, 0.7433, 0.7624], ["O", 0.2309, 0.2535, 0.6176], ["O", 0.6877, 0.4325, 0.5228], ["O", 0.3656, 0.8765, 0.4314], ["O", 0.2995, 0.4334, 0.9591], ["O", 0.8499, 0.8949, 0.8755], ["Nd", 0.4434, 0.3373, 0.6306], ["Nd", 0.2614, 0.63, 0.5822], ["O", 0.6523, 0.0778, 0.8384], ["Nd", 0.9812, 0.7645, 0.5063], ["O", 0.0318, 0.7767, 0.6289], ["O", 0.4413, 0.2689, 0.5577], ["Nd", 0.8468, 0.3046, 0.7375], ["Nd", 0.4076, 0.8191, 0.9027], ["Nd", 0.5665, 0.2753, 0.5006], ["O", 0.9106, 0.2847, 0.813], ["O", 0.0032, 0.7489, 0.732], ["Nd", 0.6522, 0.859, 0.8367], ["Nd", 0.483, 0.2041, 0.8285], ["O", 0.0192, 0.5338, 0.4662], ["Nd", 0.5095, 0.0209, 0.5833], ["O", 0.6317, 0.249, 0.7365], ["Nd", 0.3375, 0.865, 0.5066], ["O", 0.1623, 0.7981, 0.5449], ["Nd", 0.1879, 0.4417, 0.7074], ["Nd", 0.5665, 0.6266, 0.526], ["O", 0.9801, 0.4123, 0.6836], ["Nd", 0.2826, 0.1097, 0.7199], ["Nd", 0.044, 0.2153, 0.6516], ["O", 0.6223, 0.9035, 0.627], ["O", 0.1347, 0.3805, 0.8672], ["Nd", 0.0078, 0.625, 0.7927], ["O", 0.4717, 0.5845, 0.5871], ["O", 0.5243, 0.7087, 0.957], ["O", 0.8537, 0.1561, 0.8944], ["O", 0.8249, 0.0846, 0.7542], ["O", 0.6361, 0.1198, 0.9893], ["O", 0.1365, 0.0131, 0.6732], ["O", 0.9471, 0.9537, 0.4616], ["Nd", 0.1894, 0.7636, 0.6846], ["O", 0.1647, 0.6912, 0.8277], ["O", 0.8728, 0.3711, 0.4379], ["Nd", 0.746, 0.7665, 0.9292], ["O", 0.7188, 0.5469, 0.9556], ["O", 0.7733, 0.6659, 0.6453], ["O", 0.5087, 0.2705, 0.9494], ["O", 0.7325, 0.1889, 0.4622], ["O", 0.0615, 0.0213, 0.7921], ["O", 0.5421, 0.851, 0.5316], ["Nd", 0.8714, 0.0747, 0.8261], ["Nd", 0.2556, 0.2432, 0.9122], ["O", 0.7713, 0.76, 0.469], ["O", 0.1201, 0.1148, 0.4374], ["O", 0.1702, 0.5622, 0.6448], ["O", 0.8305, 0.1876, 0.6715], ["O", 0.1914, 0.4552, 0.539], ["O", 0.9256, 0.6099, 0.5539], ["O", 0.7663, 0.7357, 0.7924], ["O", 0.4321, 0.8463, 0.8287], ["O", 0.8757, 0.3792, 0.9801], ["O", 0.6799, 0.3902, 0.8754], ["Nd", 0.1137, 0.6743, 0.8969], ["O", 0.8137, 0.9049, 0.6909], ["Nd", 0.1473, 0.9392, 0.6008], ["Nd", 0.9551, 0.5528, 0.6274], ["Nd", 0.2992, 0.5124, 0.8329], ["O", 0.3125, 0.154, 0.7892], ["O", 0.1925, 0.7335, 0.4578], ["O", 0.2115, 0.053, 0.9582], ["Nd", 0.2486, 0.5161, 0.4768], ["Nd", 0.7837, 0.1947, 0.6002], ["O", 0.5419, 0.4903, 0.6653], ["Nd", 0.9858, 0.9723, 0.7274], ["O", 0.5111, 0.0357, 0.4661], ["O", 0.1353, 0.6165, 0.9783], ["O", 0.3298, 0.6218, 0.8934], ["O", 0.4823, 0.5341, 0.7939]]}, "definitions": "The barrier for holes is the channel's valence edge less the insulator's, and that for electrons is the insulator's conduction edge less the channel's. By our own rule, the glass's valence edge passes over one filled level for every 20 anions, which in oxides usually puts it 0.2 to 0.7 eV under the highest, and with nitrogen can put it further. Its conduction edge passes over up to as many empty levels that are spread over fewer than ten atoms.", "run_times": ["r²SCAN and HSE06 on the channel's crystal in our DFT code (8 atoms): 26 s on 16 vCPUs (Intel Xeon).", "melt, quench and vibrations of the glass with PET-MAD, 6 runs (95 atoms): 1,860 to 2,078 s each on 4 vCPUs (AMD EPYC).", "r²SCAN relaxation of the glass in our DFT code, 6 runs (95 atoms): 143 to 691 s each on 16 vCPUs (AMD EPYC, Intel Xeon).", "levels of the glass in our DFT code, once with HSE06 and twice with dielectric-dependent PBE0, 6 runs (95 atoms): 255 to 420 s each on 16 vCPUs (AMD EPYC, Intel Xeon).", "melt and quench of the insulator on the channel with PET-MAD, 10 runs (209 atoms): 491 to 1,402 s each on 16 vCPUs (AMD EPYC, Intel Xeon).", "r²SCAN relaxation of the stack in our DFT code, 10 runs (209 atoms): 142 to 438 s each on 16 vCPUs (AMD EPYC, Intel Xeon)."]}